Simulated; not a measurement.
{"formula": "Co4Ir5", "space_group": "Immm", "property": "altermagnetism and spin splitting", "method": {"name": "r²SCAN", "program": "dft", "known_error": "Its classing of a given order agreed with a second analysis for all 137 antiferromagnets in our tests, so it is as sure as the calculated order and structure."}, "notes": ["The values leave out spin–orbit coupling.", "The remaining notes are on the crystal's structure and ground state.", "r²SCAN puts the magnetic metals Cr, Fe and Co too low in energy beside many of their compounds, so one that has been made can seem unstable, most of all where that element is among its competing phases.", "r²SCAN can give a metal moments that are too large, or that the real one lacks, and can choose the wrong order."], "structure": {"cell": {"a": 2.665, "b": 7.925, "c": 10.971}, "sites": [["Co", "8l", 0, 0.3357, 0.334], ["Ir", "2a", 0, 0, 0], ["Ir", "4g", 0, 0.3286, 0], ["Ir", "4i", 0, 0, 0.3275]], "relaxed_in": "r²SCAN", "starting_structure": "a calculated one from the Alexandria database"}, "values": {"is_altermagnet": false, "largest_spin_moment_within_a_sphere_μB": 1.91, "best_other_order_less_best_altermagnet_meV_per_magnetic_atom": -69}, "ground_state": {"method": "r²SCAN", "program": "dft", "energy_above_hull_meV_per_atom": 71, "magnetic_order": "antiferromagnetic"}, "notes_on_the_results": {"notes": ["In the calculated order, spins are parallel out to 2.66 Å, and opposed in all of the Co–Co pairs at 3.64 Å and in none at 3.73 Å. The real crystal's pattern can be another.", "It isn't an altermagnet, since a translation takes one spin's atoms to the other's, which makes the two spins' bands the same at every k-point. Of the orders that were searched, the best altermagnet lies 69 meV per Co higher. That compares the best order of each sort on the structure and k-points of the search's rougher runs, and so leaves out what each gains by relaxing."]}}